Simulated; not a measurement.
{"formula": "CaPbCu2F8", "space_group": "I-4", "property": "electric field gradients and quadrupole couplings", "method": {"name": "r²SCAN+U (U = 3 eV on Cu)", "program": "dft", "known_error": "In our tests on 74 crystals, none a known magnet or with a U, 83 quadrupole couplings lay typically 10% from the measured ones, but small ones can be far off, and in four salts with nearly degenerate d orbitals Fe's Mössbauer splittings were mostly 1.6 to 3 times too large."}, "notes": ["The gradients are for atoms at rest. Vzz is the tensor's principal value of largest size. A coupling is the size of eQVzz/h, for the isotope's tabulated quadrupole moment Q (Stone, IAEA, INDC(NDS)-0833, 2021). A site's number counts its element's sites in the structure's order.", "Spin–orbit coupling is left out, which can move the gradients at and beside Pb. In our tests it moved some heavy elements' by next to nothing, and Bi's in Bi₂Se₃ by over half.", "We haven't compared a gradient at Pb with measurement, so the known error doesn't cover it.", "The gradients are those of the magnetic state, whose order, uneven filling of the orbitals or slight distortion can give a site a gradient or an asymmetry that the structure's symmetry forbids. Where it makes a site's atoms differ, the largest is given. An NQR line leaves out the hyperfine field of that order, which would split it.", "The remaining notes are on the crystal's structure and ground state.", "In our tests on five chlorides and bromides, the gap in r²SCAN with a U was up to 1.5 eV too narrow. We have tested no fluoride, whose gap may be several eV too narrow.", "r²SCAN+U can choose the wrong magnetic order, or give one to a crystal that really has none.", "Where Cu is beyond divalent, the gap and the moments can be false: r²SCAN with a U gave both to LaCuO₃, whose films are paramagnetic metals (Wang et al., arXiv:2504.07369, 2025)."], "caution": "The crystal's structure or ground state is in some doubt; see the notes after the results.", "values": {"sites": {"Ca": {"Vzz_1e21_V_per_m2": 0.47, "asymmetry": 0.0, "isotope": "43Ca", "quadrupole_coupling_size_MHz": 0.459, "highest_NQR_line_MHz": 0.098}, "Pb": {"Vzz_1e21_V_per_m2": 3.99, "asymmetry": 0.0}, "Cu1": {"Vzz_1e21_V_per_m2": -20.0, "asymmetry": 0.0, "Vzz_axis": "along c", "isotope": "63Cu", "quadrupole_coupling_size_MHz": 106, "highest_NQR_line_MHz": 53.2}, "Cu2": {"Vzz_1e21_V_per_m2": -22.5, "asymmetry": 0.0, "Vzz_axis": "along c", "isotope": "63Cu", "quadrupole_coupling_size_MHz": 120, "highest_NQR_line_MHz": 59.8}, "F1": {"Vzz_1e21_V_per_m2": 8.93, "asymmetry": 0.44}, "F2": {"Vzz_1e21_V_per_m2": 9.01, "asymmetry": 0.41}}}, "structure": {"cell": {"a": 5.567, "c": 10.699}, "sites": [["Ca", "2a", 0, 0, 0], ["Pb", "2c", 0, 0.5, 0.25], ["Cu", "2b", 0, 0, 0.5], ["Cu", "2d", 0, 0.5, 0.75], ["F", "8g", 0.1257, 0.2077, 0.8124], ["F", "8g", 0.1624, 0.7194, 0.446]], "relaxed_in": "r²SCAN+U (U = 3 eV on Cu)", "starting_structure": "a calculated one from the Alexandria database"}, "ground_state": {"method": "r²SCAN+U", "program": "dft", "energy_above_hull_meV_per_atom": 77, "magnetic_order": "ferrimagnetic", "kind_of_order_is_decided_in_this_method": false}, "notes_on_the_results": {"notes": ["By Löwdin's projections, Cu1's d orbitals hold 9.15 electrons, and dxy + dx²−y² − (dxz + dyz)/2 − dz² is −0.77, with z along the axis of Vzz; Cu2's d orbitals hold 9.14 electrons, and dxy + dx²−y² − (dxz + dyz)/2 − dz² is −0.79, with z along the axis of Vzz. These counts move charge from anions to cations, so they compare only between sites with like neighbours, and to about 0.03 electron. A positive imbalance makes Vzz more positive, but uneven p orbitals, which aren't counted, often outweigh it.", "The remaining notes are on the crystal's structure and ground state.", "The magnetic order is undecided, since the lowest states are too close to rank with confidence. Its opposed Cu moments are equal, as in an antiferromagnet, and it counts as ferrimagnetic only because no symmetry relates their sites.", "The gap depends on the order: in r²SCAN+U and on the same k-points, another state, with a net moment of 2.0 μB per formula unit, has a gap that is 0.06 eV narrower.", "The electrons with a U may settle in several states, and this is the lowest that a search found in this cell."]}, "run_times": {"this_property": ["r²SCAN+U single point with electric field gradients (12 atoms, 256 k-points, spin-polarised): 79 s on 4 vCPUs (Intel Xeon).", "r²SCAN+U single point (12 atoms, 256 k-points, spin-polarised): 1.8 min on 4 vCPUs (Intel Xeon).", "Together these used 13 vCPU-minutes."]}}